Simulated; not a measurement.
{"formula": "TaRh3", "space_group": "Pm-3m", "property": "relaxed structure and ground state", "method": {"name": "LDA", "program": "dft", "in_general": "The crystal is relaxed with density functional theory in a plane-wave PAW code, using LDA, the local density approximation, with spin. DFT starts from a learned potential's guess (PET-MAD or PET-OMat) where that lies near the starting structure, and from the starting structure too where the guess goes far. A few collinear magnetic orders are tried wherever a moment survives, and the relaxation keeps the starting symmetry unless such an order lowers it. All this is at 0 K, for perfectly ordered crystals, without zero-point energy, spin–orbit coupling, a Hubbard U or long-range dispersion forces.", "caveats": ["Its PAW files were made for PBE, and in tests two programs' LDA formation energies typically differed by 0.01 eV per atom, and by 0.02 in oxides."]}, "values": {"volume_Å3_per_atom": 13.93, "density_g_per_cm3": 14.59, "formation_energy_eV_per_atom": -0.632, "band_gap_eV": 0.0, "magnetic_order": "none"}, "structure": {"cell": {"a": 3.82}, "sites": [["Ta", "1a", 0, 0, 0], ["Rh", "3c", 0, 0.5, 0.5]], "relaxed_in": "LDA", "starting_structure": "a measured one from the Crystallography Open Database", "before_relaxation": {"space_group": "Pm-3m", "cell": {"a": 3.86}, "sites": [["Ta", "1a", 0, 0, 0], ["Rh", "3c", 0, 0.5, 0.5]]}}, "measured": ["Measured at an unlisted temperature: a = 3.860 Å (Transactions of the American Institute of Mining, Metallurgical and Petroleum Engineers 215, 976, 1959; COD 1537859). The relaxed volume is 3.1% smaller."], "notes_on_the_results": {"notes": ["Relaxed TaRh₃: space group Pm-3m, 4 atoms in the primitive cell, 13.93 Å³ per atom, 14.59 g/cm³", "Neighbours: Ta has 12 Rh at 2.70 Å [cuboctahedron]. Rh has 4 Ta at 2.70 Å and 8 Rh at 2.70 Å [cuboctahedron]. The shortest Ta–Ta distance is 3.82 Å.", "Formation energy: −0.632 eV per atom, from bcc Ta (space group Im-3m) and fcc Rh (space group Fm-3m).", "Magnetism: no moments. No lower state came from starting with parallel spins.", "Band gap (LDA): none, so it is a metal. The density of states at the Fermi level, averaged over about 0.1 eV, is 0.48 per eV per atom."]}, "run_times": {"this_calculation": ["LDA single point, 4 runs (4 atoms): from 4 s (256 k-points, spin-polarised) to 5 s (9×9×9 k-mesh, spin-polarised, light settings) on 4 vCPUs (Intel Xeon), summing to 19 s.", "LDA relaxation, 2 runs (4 atoms): 6 s (686 k-points, 5 steps) and 8 s (3,456 k-points, 4 steps) on 4 vCPUs.", "LDA single point with band energies (4 atoms, 864 k-points, bands at 140 k-points): 7 s on 4 vCPUs (Intel Xeon).", "Together these used 2.7 vCPU-minutes."]}}